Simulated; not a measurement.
{"formula": "C6H8N2O3", "space_group": "P-1", "property": "effective masses", "method": {"name": "r²SCAN+rVV10 without spin–orbit coupling or phonons, as the bare bands' conductivity masses, averaged over each edge's carriers at 300 K", "program": "The DFT code and BoltzTraP2 26.3.1"}, "notes": ["A carrier's mass is the harmonic mean over directions.", "The distance to the next band is the least at one k-point, among the states within 0.1 eV of the edge.", "Coordinates of k are in the reciprocal axes of the conventional cell.", "The remaining notes are on the crystal's structure and ground state.", "In a crystal of molecules, the gap in r²SCAN+rVV10 was typically 35 to 45% narrower than by G₀W₀ in our tests."], "structure": {"cell": {"a": 5.942, "b": 7.65, "c": 8.323, "alpha": 114.27, "beta": 93.39, "gamma": 94.26}, "sites": [["C", "2i", 0.0422, 0.2592, 0.1443], ["C", "2i", 0.0669, 0.8208, 0.596], ["C", "2i", 0.0924, 0.8196, 0.7588], ["C", "2i", 0.3852, 0.4418, 0.154], ["C", "2i", 0.3942, 0.9651, 0.7154], ["C", "2i", 0.4173, 0.4452, 0.7125], ["H", "2i", 0.0778, 0.2385, 0.5014], ["H", "2i", 0.2885, 0.5331, 0.1103], ["H", "2i", 0.2943, 0.3868, 0.7752], ["H", "2i", 0.298, 0.9095, 0.1395], ["H", "2i", 0.3342, 0.9233, 0.3559], ["H", "2i", 0.3334, 0.5366, 0.6614], ["H", "2i", 0.4386, 0.3264, 0.0376], ["H", "2i", 0.4732, 0.3257, 0.6012], ["O", "2i", 0.0145, 0.7569, 0.0054], ["O", "2i", 0.2374, 0.3547, 0.2395], ["O", "2i", 0.306, 0.9146, 0.8379], ["N", "2i", 0.2557, 0.913, 0.5681], ["N", "2i", 0.4005, 0.9425, 0.2522]], "relaxed_in": "r²SCAN+rVV10", "starting_structure": "a measured one from the Crystallography Open Database"}, "values": {"electron_mass_mₑ": 6.9, "electron_masses_by_direction_mₑ": {"at 25° from [111]": 4.2, "at 13° from [1−1−1]": 6.6, "along [1−11]": 24}, "electron_density_of_states_mass_mₑ": 7.5, "effective_density_of_conduction_states_at_300_K_per_cm3": 5.2e+20, "conduction_bottom_at": "zone-boundary point k = (0, 0, 0.5)", "distance_to_the_next_conduction_band_eV": 0.07, "hole_mass_mₑ": 3.8, "hole_masses_by_direction_mₑ": {"at 15° from the normal to the bc plane": 1.6, "at 16° from b": 7.3, "at 8° from the normal to the ab plane": 29}, "hole_density_of_states_mass_mₑ": 5.7, "effective_density_of_valence_states_at_300_K_per_cm3": 3.4e+20, "valence_top_at": "Γ", "distance_to_the_next_valence_band_eV": 0.02}, "ground_state": {"method": "r²SCAN+rVV10", "program": "dft", "energy_above_hull_meV_per_atom": 221, "magnetic_order": "none"}, "notes_on_the_results": {"notes": ["The remaining notes are on the crystal's structure and ground state.", "Its volume ends 6% smaller than in the measured structure from which it began. The calculation leaves out thermal and zero-point expansion."], "on_the_method": {"known_error": "We have no test on crystals of molecules or on bands as narrow as its electrons' and holes', whose masses depend strongly on the functional, and whose real carriers often hop as small polarons."}}, "run_times": {"this_property": ["r²SCAN+rVV10 single point with band energies, 5 runs (38 atoms, 36 k-points): from 12 s (bands at 88 k-points) to 19 s (bands at 320 k-points) on 16 vCPUs (AMD EPYC), summing to 79 s.", "BoltzTraP2, band interpolation and Boltzmann transport (38 atoms, 4 bands, 609 irreducible k-points): 9 s on 4 vCPUs (AMD EPYC).", "Together these used 22 vCPU-minutes."]}}